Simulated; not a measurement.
{"formula": "Gd3FeAlS7", "space_group": "P6_3", "property": "orbital make-up of the electronic states", "method": {"name": "r²SCAN, with Löwdin's projections of the states", "program": "our DFT code", "known_error": "In our tests on 61 crystals, our DFT code and VASP agreed within 0.05 eV on a centre and 1 point on a share nine times in ten, but another choice of orbitals often changes a share by 10 to 60% of itself, and typically moves a centre by 0.1 eV, or by 0.3 for an early metal's d and 0.7 for a metal's p."}, "notes": ["Our DFT code projects the states on free atoms' orbitals, made orthogonal by Löwdin's method, and our own script averages over energy, so counts and shares are approximate.", "The remaining notes are on the crystal's structure and ground state.", "r²SCAN can choose the wrong magnetic order, or give one to a crystal that really has none."], "caution": "The crystal's structure or ground state is in some doubt; see the notes after the results.", "values": {"filled_shells": null, "shares_of_the_band_edges_percent": null}, "structure": {"cell": {"a": 9.702, "c": 6.155}, "sites": [["Gd", "6c", 0.1531, 0.3773, 0], ["Fe", "2a", 0, 0, 0.3249], ["Al", "2b", "1/3", "2/3", 0.4238], ["S", "2b", "1/3", "2/3", 0.7859], ["S", "6c", 0.0924, 0.5706, 0.2719], ["S", "6c", 0.1, 0.2357, 0.5839]], "relaxed_in": "r²SCAN", "starting_structure": "a calculated one from the Open Quantum Materials Database"}, "ground_state": {"method": "r²SCAN", "program": "our DFT code", "energy_above_hull_meV_per_atom": 8, "magnetic_order": "ferrimagnetic", "kind_of_order_is_decided_in_this_method": false}, "notes_on_the_results": {"notes": ["A run for this analysis departs from the ground state's: the energy differs by over 25 meV per atom, a moment differs by 3.35 μB and the gap between the same k-points is 1.63 eV in place of 0.68. So one of the two isn't converged, or they are in different states. For that reason its figures, which follow, don't count as the crystal's values. Filled states per atom, of the shells that this analysis covers, with their centre, and in brackets their mean energies around the 10% and the 90% mark: Gd 5d, 1.8 electrons at −4.15 eV (−12.48 to −1.51); Gd 4f, 7.1 electrons at −4.98 eV (−5.05 to −4.86); Fe 3d, 6.6 electrons at −1.26 eV (−3.47 to −0.26); Al 3p, 1.6 electrons at −7.05 eV (−12.67 to −2.29); S 3p, 4.7 electrons at −2.79 eV (−4.72 to −1.21). Energies are from the valence-band top, and states are counted down to −12 eV, or −17 for Gd 5d, Al 3p and S 3p. A shell may have gaps between its marks, and a little weight in a distant band can pull either one far out. The d shell of Gd is wide enough to take in part of its neighbours' states, so its count can be too high.", "A run for this analysis departs from the ground state's: the energy differs by over 25 meV per atom, a moment differs by 3.35 μB and the gap between the same k-points is 1.63 eV in place of 0.68. So one of the two isn't converged, or they are in different states. For that reason its figures, which follow, don't count as the crystal's values. States within 0.3 eV of the valence-band top: 67% Fe 3d, 27% S 3p, 3% Gd 5d and 1% Gd 4f. The highest filled state itself is 63% Fe 3d, 31% S 3p, 3% Gd 5d and 1% Gd 4f. The d shell of Gd is wide enough to take in part of its neighbours' states, so its share can be too high. States within 0.3 eV of the conduction-band bottom: 55% Fe 3d, 20% Gd 4f, 10% S 3p, 10% Gd 5d and 4% in other orbitals. The lowest empty state itself is 57% Fe 3d, 21% Gd 5d, 11% S 3p, 5% Gd 4f and 6% in other orbitals. The analysis covers only Gd 5d, Gd 4f, Fe 3d, Al 3p and S 3p, so any other shell, such as the s of Gd and Fe, counts among the other orbitals, however large its part. The other spin's edge lies 0.01 eV below the top and 0.00 eV above the bottom. The top and the bottom have the same spin.", "The remaining notes are on the crystal's structure and ground state.", "The magnetic order is undecided, since the lowest states are too close to rank with confidence.", "In its magnetic order, a distortion strains the crystal by up to 0.4% and shifts atoms by up to 0.03 Å, which is averaged out in the structure that is given.", "Without a U, the gap in r²SCAN of a compound with moments on an open d shell can be several times too narrow."]}, "run_times": {"this_property": ["Our DFT code, r²SCAN single point with density of states, 2 runs (24 atoms, 441-point k-mesh for the density of states, spin-polarised): 28 min (80 k-points) and 28 min (175 k-points) on 16 vCPUs (AMD EPYC)."]}}